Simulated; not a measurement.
{"property": "capture of carriers at a defect's level", "host": "rutile GeO₂", "formula": "GeO2", "space_group": "P4_2/mnm", "defect": "Ta on a site of Ge", "symbol": "Ta_Ge", "level": "(+1/0)", "series": ["Capture at the levels of Ta_Ge in rutile GeO₂", "Capture at the (+1/0) level of Ta_Ge in rutile GeO₂, alone and with a neighbouring defect", "Capture at the (+1/0) level of defects on a site of Ge in rutile GeO₂", "Capture at the (+1/0) level of Ta on a cation's site, in several hosts"], "method": "Every value is calculated by DFT, and not measured, in our plane-wave PAW DFT code. Each is under its method's name: the screened hybrid HSE06; DD-r²SCAN, which is r²SCAN with a share of 1/ε∞ = 0.249 of unscreened exact exchange; the middle-range hybrid HISS; or plain r²SCAN, whose gap is too narrow. The cell has 144 sites, on r²SCAN's lattice, with one mean-value k-point and smooth cutoffs centred on 510 eV (HSE06 and HISS) and 540 eV (DD-r²SCAN and r²SCAN). Each charge's start came from a search of many sites, shapes and spins in r²SCAN and HSE06. HSE06 relaxed those starts. To find two states that a downhill path joins, one charge's structure is then given the other charge and relaxed. Each method relaxed both states at those spins, and followed each along the line through the minima, with closed shells kept unpolarised. Lower electronic states were searched for at both minima's structures, and not at the other points. The points take a looser SCF tolerance than the default, which moved a test's energy by under 0.2 meV. Where the carrier leaves its orbital on the defect, the difference of the two curves is extended as a straight line. Levels have Kumagai and Oba's correction (Phys. Rev. B 89, 195205), and count from that method's own band edges. The ions beyond the cell are added, as a second vibration that a point charge displaces, to the relaxation energies, Huang–Rhys factors, light, barriers and cross-sections. Cross-sections follow Alkauskas, Yan and Van de Walle (Phys. Rev. B 90, 075202), on each method's anharmonic curves. All take HSE06's electron–phonon coupling with the bands within 26 meV of the edge, uncorrected for the cell's charge, and a point charge's Sommerfeld factor at HSE06's harmonic mean mass. That analysis is by our own code. There is no spin–orbit coupling, dispersion term, vibrational entropy or narrowing of the gap by vibrations.", "lab_check": {"result": "This kind missed most of the marks that were set before it was compared with measurements. Only its levels passed. The figures are HSE06's, mostly for Si, Ge and GaN, and no gate oxide or silicon nitride was checked.", "levels": "Passed in HSE06 and DD-r²SCAN, and missed in the other two. 55 of 57 were found, and missed by 0.13 eV on average (10% of the gap), and by up to 0.67. DD-r²SCAN's missed by 0.13, HISS's by 0.18 and r²SCAN's by 0.28. Differences within a host missed by 0.14 eV, which is 90% of their mean size, though those over 0.2 eV had the right sign in 93% of pairs. The only three in oxides (Ga₂O₃ and ZnO) were all about 0.4 eV too shallow (34 to 71% of their depth). HSE06's gaps of GaN and AlN are 8% too narrow, and the other hybrids' 5 to 16% too wide. Oxides' gaps may be further off.", "relaxation_energies": "Missed. 20 were too large by 0.17 eV on average (53% of the measured mean), as an offset and not a factor, and the other hybrids' were larger still. In GaN about 0.07 eV of that comes from how the measured ones are defined. Changes within a host were good to 28%, and those over 0.1 eV had the right sign in 96% of pairs. Ten phonon energies were 37% too low, largely as they leave out the ions beyond the cell.", "light": "Missed. All 16 energies were too low, by 0.45 eV on average (17%; DD-r²SCAN's missed by 12% and HISS's by 11%) and by up to 1.3 in ZnO, though changes over 0.2 eV within a host all had the right sign. Ten widths in GaN were within 11% on average, but their order was unreliable.", "cross_sections": "Missed badly. 30 of 44 got a value. The 16 that release under three times their relaxation energy were off by a median factor of 10, and by up to 10⁵. The other 14 were off by a median factor of about 6,000, and by up to 10¹⁰ or more, nearly all too low, as were all 7 at attractive centres.", "barriers": "Missed. The cross-sections' own had a value for only 11, which missed by 0.02 eV on average, or as much as their size. Of the 16 classical barriers on the curves, 8 were under 0.1 eV, and the rest were 0.12 to 2.3 eV. So a high barrier or a small cross-section here doesn't show that the real capture is slow."}, "known_error": "A random sample, of 69 levels of 25 defects, was repeated in HSE06 in a cell about twice as large, at one k-point. In gaps over 2 eV the levels moved by 0.3% of the gap on average, the relaxation energies by 1.5% of their mean and the barriers by 5% of theirs. In narrower gaps those were 1.3%, 7% and 27%, the last mostly in a few cases. Cross-sections typically moved under twofold, but at worst by over 10⁵ (in Ge). By the later, fuller set of those repeats, about one in nine distances between the minima, and one in seven Huang–Rhys factors, moved by 10% or more. Searching 26 crossings in all coordinates changed their barriers by about 20% of their mean, and lowered 5 by over 0.1 eV. In a small cell, VASP's HSE06 repeated 172 sums of the two relaxation energies to 0.3% of their mean in the wider gaps, and to 0.5% in the narrower. In one more it ended in another electronic state, and was 55% higher. A barrier that rests on an extended curve is rough. Searching 47 defects again, with three times the random moves, found a state that was over 0.1 eV lower at 5 of their 154 stable charges (3%), all in oxides.", "definitions": "Q is the mass-weighted distance along the straight line from the higher charge's minimum (x = 0) to the lower's (x = 1). A charge's relaxation energy is its energy at the other's structure above its own minimum. Its phonon energy is from the cell's curvature along Q about that minimum, and its Huang–Rhys factor counts the phonons in its relaxation. A barrier on the curves is the least classical energy at which the two states meet, with the carrier at its band's edge. Tunnelling or a crossing off the line can make a real activation energy far lower, and a repulsive centre's field adds to it. Marcus's is (released − λ)²/4λ, for the mean relaxation energy λ, where the two are within twofold. A capture is inverted if it releases more than the final charge's relaxation energy. Light's energies are vertical ones, between the level and that band's edge. They're given where they lie in the gap and both charges keep the carrier on the defect, and don't show that it glows. A width is at half height, for a Gaussian. It takes one vibration along the line for all those in the cell, and so is narrower than they would give wherever soft and stiff ones both take part. A cross-section is for direct capture by many phonons alone, into one final structure, and is the coefficient over √(3kT/m), with the density-of-states mass. It leaves out capture through excited or hydrogen-like states, other vibrations, Auger capture and light, so a real one can be far larger. The carrier is taken to be in its band, though many oxides trap holes by themselves. A host's atom between the sites, with an empty site beside it, has sometimes just swung aside by about 1 Å, with its bonds whole. A small v is a vacancy.", "notes_with_values_in_HSE06_unless_they_name_another_method": ["Some of these results are doubtful; see the notes after them."], "band_gap_eV": {"HSE06": 3.77, "DD-r²SCAN": 5.0, "HISS": 5.04, "r²SCAN": 2.5}, "level_above_valence_band_eV": {"HSE06": 3.64, "DD-r²SCAN": 4.18, "HISS": 4.22, "r²SCAN": 2.79}, "distance_between_the_minima_u½Å": {"HSE06": 1.02, "DD-r²SCAN": 1.07, "HISS": 1.07, "r²SCAN": 0.98}, "longest_move_of_an_atom_Å": {"HSE06": 0.06, "DD-r²SCAN": 0.07, "HISS": 0.07, "r²SCAN": 0.06}, "part_of_each_relaxation_energy_from_ions_beyond_the_cell_eV": 0.32, "states": [{"charge": 1, "net_spin_μB": 0, "structure_in_HSE06": "One Ta lies on a 6-fold site of Ge, with 6 O at 1.95 to 1.97 Å.", "relaxation_energy_eV": {"HSE06": 0.78, "DD-r²SCAN": 0.84, "HISS": 0.87, "r²SCAN": 0.72}, "phonon_energy_meV": {"HSE06": 61, "DD-r²SCAN": 62, "HISS": 64, "r²SCAN": 60}, "Huang_Rhys_factor": {"HSE06": 11.0, "DD-r²SCAN": 12.0, "HISS": 12.0, "r²SCAN": 10.0}}, {"charge": 0, "net_spin_μB": 1, "structure_in_HSE06": "One Ta lies on a 6-fold site of Ge, with 6 O at 1.99 to 2.00 Å.", "relaxation_is_a_rough_one_from_an_extended_curve_in": "r²SCAN", "relaxation_energy_eV": {"HSE06": 0.76, "DD-r²SCAN": 0.82, "HISS": 0.85, "r²SCAN": 0.63}, "phonon_energy_meV": {"HSE06": 59, "DD-r²SCAN": 61, "HISS": 62, "r²SCAN": 57}, "Huang_Rhys_factor": {"HSE06": 11.0, "DD-r²SCAN": 12.0, "HISS": 12.0, "r²SCAN": 8.9}}], "electron_capture": {"reaction": "Ta_Ge(+1) + e⁻ → Ta_Ge(0)", "centre": "attractive", "energy_released_eV": {"HSE06": 0.13, "DD-r²SCAN": 0.82, "HISS": 0.82, "r²SCAN": -0.29}, "barrier_on_the_curves_eV": {"DD-r²SCAN": 0.0, "HISS": 0.0}, "Marcus's_barrier_eV": {"HSE06": 0.13, "DD-r²SCAN": 0.0, "HISS": 0.0, "r²SCAN": 0.34}, "absorbed_light_that_frees_the_carrier_eV": {"HSE06": 0.91, "DD-r²SCAN": 1.67, "HISS": 1.69, "r²SCAN": 0.43}, "doubts_on_the_cross_section": "An attractive centre often captures much faster through its hydrogen-like states.", "direct_multiphonon_cross_section_at_300_K_cm²": {"HSE06": 4e-16, "DD-r²SCAN": 4.3e-14, "HISS": 4.2e-14, "r²SCAN": 2.2e-20}, "its_range_among_the_hybrids_in_decades": 2.0, "in_HSE06": {"coupling_eV_per_u½Å": 0.08, "coupling_taken_at": "Ta_Ge(0)", "Sommerfeld_factor_at_300_K": 6.5, "coefficient_at_300_K_cm³_per_s": 8.9e-09, "cross_section_cm²": {"150 K": 3.8e-16, "450 K": 5.6e-16}, "its_activation_energy_near_300_K_eV": 0.02}}, "hole_capture": {"reaction": "Ta_Ge(0) + h⁺ → Ta_Ge(+1)", "centre": "neutral", "energy_released_eV": {"HSE06": 3.64, "DD-r²SCAN": 4.18, "HISS": 4.22, "r²SCAN": 2.79}, "barrier_on_the_curves_eV": {"HSE06": "over 2.5", "DD-r²SCAN": "over 2.5", "HISS": "over 2.5"}, "Marcus's_barrier_eV": {"HSE06": "over 2.5", "DD-r²SCAN": "over 2.5", "HISS": "over 2.5", "r²SCAN": 1.65}, "emitted_light_eV": {"HSE06": 2.86, "DD-r²SCAN": 3.33, "HISS": 3.35, "r²SCAN": 2.07}, "its_width_at_0_K_eV": {"HSE06": 0.56, "DD-r²SCAN": 0.58, "HISS": 0.59, "r²SCAN": 0.55}, "doubts_on_the_cross_section": "In HSE06 the capture releases over three times its relaxation energy, where one vibration gives far too little, and other routes usually take over. The coupling along the line is very weak, as it is where symmetry forbids it, so other vibrations, or a band just past the edge, may carry the capture.", "direct_multiphonon_cross_section_at_300_K_cm²": {"HSE06": "under 1e-24", "DD-r²SCAN": "under 1e-24", "HISS": "under 1e-24", "r²SCAN": "under 1e-24"}, "in_HSE06": {"coupling_eV_per_u½Å": 0.0001, "coupling_taken_at": "Ta_Ge(+1)", "Sommerfeld_factor_at_300_K": 1.0}}, "agreement_between_methods": {"the_level_lies": {"in the gap's upper half": "HSE06, DD-r²SCAN and HISS", "outside the gap": "r²SCAN"}, "the_lower_barrier_on_the_curves_is": {"the electron's": "HSE06, DD-r²SCAN, HISS and r²SCAN"}, "the_electron's_capture_is": {"not inverted": "HSE06, DD-r²SCAN, HISS and r²SCAN"}, "the_hole's_capture_is": {"inverted": "HSE06, DD-r²SCAN, HISS and r²SCAN"}, "range_of_λ_among_the_hybrids_as_percent_of_its_mean": 11}, "atoms_in_HSE06": {"orbital_that_takes_the_carrier": "By Löwdin's projections at x = 0.5 and one k-point, which can make like atoms differ, it has 76% on Ta1 (mostly d), and 1% on the half of the atoms that is furthest from the defect.", "bonds_and_near_distances_that_change_most_Å_from_+1_to_0": ["O1–Ta1 1.953 → 2.003", "O3–Ta1 1.953 → 2.003", "O2–Ta1 1.953 → 2.003", "O4–Ta1 1.953 → 2.003", "O1–Ge1 1.901 → 1.856", "O3–Ge1 1.901 → 1.856"], "columns": "atom | place at x = 0, in Å from the defect's middle | move to x = 1, in Å | moments at x = 0 and 1, in μB | Bader charges likewise", "nearest_atoms": ["Ta1 | 0.00 0.00 0.00 | 0.00 0.00 0.00 | 0.00 0.72 | 3.17 2.73", "O1 | -0.88 -0.88 -1.51 | 0.00 0.00 -0.06 | 0.00 0.02 | -1.30 -1.32", "O2 | -0.88 -0.88 1.51 | 0.00 0.00 0.06 | 0.00 0.02 | -1.30 -1.32", "O3 | 0.88 0.88 -1.51 | 0.00 0.00 -0.06 | 0.00 0.02 | -1.30 -1.32", "O4 | 0.88 0.88 1.51 | 0.00 0.00 0.06 | 0.00 0.02 | -1.30 -1.32", "O5 | -1.39 1.39 0.00 | -0.01 0.01 0.00 | 0.00 0.00 | -1.31 -1.32", "O6 | 1.39 -1.39 0.00 | 0.01 -0.01 0.00 | 0.00 0.00 | -1.31 -1.32", "Ge1 | 0.00 0.00 -2.95 | 0.00 0.00 0.00 | 0.00 0.03 | 2.64 2.63", "Ge2 | 0.00 0.00 2.95 | 0.00 0.00 0.00 | 0.00 0.03 | 2.64 2.63"]}, "curves_in_HSE06": {"columns": "x | Q in u½Å | the cell's energy in eV above its own minimum, of Ta_Ge(+1) | of Ta_Ge(0). Brackets mark a point that the curve leaves out, as one charge's electrons are changing their state there or before it, and a dash one that wasn't obtained.", "points": ["-2.33 | -2.37 | 2.605 | –", "-1.72 | -1.75 | 1.404 | –", "-1.13 | -1.15 | 0.604 | –", "-0.55 | -0.56 | 0.142 | (0.756)", "0.00 | 0.00 | 0.000 | 0.432", "0.25 | 0.25 | 0.029 | 0.244", "0.50 | 0.51 | 0.115 | 0.109", "0.75 | 0.76 | 0.258 | 0.027", "1.00 | 1.02 | 0.457 | 0.000", "1.57 | 1.60 | 1.114 | 0.141", "2.17 | 2.21 | 2.116 | 0.601", "2.78 | 2.83 | 3.455 | 1.401", "3.42 | 3.48 | 5.197 | 2.600"]}, "host_crystal": {"primitive_cell_Å": ["0.0000 0.0000 2.8701", "4.4116 0.0000 0.0000", "0.0000 4.4116 0.0000"], "supercell_matrix": [[3, 0, 2], [-3, 2, 0], [-3, 0, 2]], "nearest_image_Å": 12.3, "means_over_directions_in_r²SCAN": {"optical_permittivity": 4.02, "static_permittivity": 13.1, "mean_longitudinal_optical_phonon_meV": 91}, "masses_of_one_band_and_valley_in_HSE06": {"electron": {"density_of_states": 0.27, "harmonic_mean": 0.27}, "hole": {"density_of_states": 1.3, "harmonic_mean": 1.3}}}, "notes_on_the_results": {"notes_with_values_in_HSE06_unless_they_name_another_method": ["In r²SCAN the level lies outside the gap, so one of the two charges would give up its carrier to a band."]}, "run_times": ["HSE06 relaxation and search for lower electronic states in our DFT code, 3 runs (144 atoms): 18 to 24 s each on one H100.", "HSE06 in our DFT code: both charges' relaxations, the points of both curves, and the searches for lower electronic states (144 atoms): 149 s on one H100.", "HSE06 relaxation of the perfect supercell, and band edges in the primitive cell, in our DFT code (144 atoms): 15 s on one H100.", "HSE06 electron–phonon couplings with the band edges in our DFT code (144 atoms): 110 s on one H100.", "DD-r²SCAN in our DFT code: both charges' relaxations, the points of both curves, and the searches for lower electronic states (144 atoms): 171 s on one H100.", "DD-r²SCAN relaxation of the perfect supercell, and band edges in the primitive cell, in our DFT code (144 atoms): 16 s on one H100.", "HISS in our DFT code: both charges' relaxations, the points of both curves, and the searches for lower electronic states (144 atoms): 177 s on one H100.", "HISS relaxation of the perfect supercell, and band edges in the primitive cell, in our DFT code (144 atoms): 26 s on one H100.", "r²SCAN in our DFT code: both charges' relaxations, the points of both curves, and the searches for lower electronic states (144 atoms): 618 s on 32 vCPUs (AMD EPYC 9755).", "r²SCAN relaxation of the perfect supercell, and band edges in the primitive cell, in our DFT code (144 atoms): 33 s on 32 vCPUs (Intel Xeon)."]}